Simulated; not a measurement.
{"formula": "Pb8Cd(BO3)6", "space_group": "R-3", "property": "electronic permittivity and Born charges", "method": {"name": "HSE06 perturbation theory, with the ions held, on the structure from r²SCAN", "program": "dft", "known_error": "In our tests of HSE06 on 19 crystals without moments, the electronic permittivity was typically 2% from the measured one, and at worst 35% too low."}, "notes": ["The indices and the reflectance, at normal incidence, hold well below the gap and above the vibrations, and the polarisability is by Clausius and Mossotti's relation. A single permittivity is a mean over directions, and the single index and the reflectance follow from the mean electronic permittivity. The principal indices are listed lowest first, and the birefringence is their spread.", "Tensors have x along a and y in the plane of a and b, and a Born tensor is that of the atom at its site's listed position, with a row for each direction of the field. An element's sites are numbered in the structure's order.", "The structure's stability wasn't tested in HSE06.", "The values leave out spin–orbit coupling.", "The remaining notes are on the crystal's structure and ground state.", "The gap in r²SCAN is typically 20 to 30% too narrow, by our tests.", "With spin–orbit coupling a gap in r²SCAN is usually too narrow, so it needn't be nearer the real one than the gap without."], "structure": {"cell": {"a": 9.663, "c": 18.884}, "sites": [["Pb", "6c", 0, 0, 0.1901], ["Pb", "18f", 0.0299, 0.2713, 0.5827], ["Cd", "3a", 0, 0, 0], ["B", "18f", 0.0132, 0.6031, 0.5694], ["O", "18f", 0.0018, 0.4025, 0.1317], ["O", "18f", 0.0323, 0.1953, 0.0778], ["O", "18f", 0.0672, 0.5581, 0.4155]], "relaxed_in": "r²SCAN", "starting_structure": "a calculated one from the Materials Cloud three-dimensional crystals database, as copied in the data set Massive Atomic Diversity"}, "values": {"electronic_permittivity": 3.8, "refractive_index": 1.95, "principal_refractive_indices": [1.858, 1.993, 1.993], "birefringence": 0.135, "reflectance_below_the_gap": 0.104, "electronic_polarisability_Å3_per_formula_unit": 58.6, "electronic_permittivity_tensor": [[3.97, 0, 0], [0, 3.97, 0], [0, 0, 3.45]], "born_charges_e": [{"site": "Pb1", "mean": 3.21, "tensor": [[3.61, 0.16, 0], [-0.16, 3.61, 0], [0, 0, 2.41]]}, {"site": "Pb2", "mean": 2.85, "tensor": [[3.35, 0.38, 0.33], [0.45, 2.72, -0.05], [0.31, -0.05, 2.49]]}, {"site": "Cd", "mean": 2.61, "tensor": [[2.31, 0.23, 0], [-0.23, 2.31, 0], [0, 0, 3.22]]}, {"site": "B", "mean": 2.13, "tensor": [[2.21, 0.19, 1.06], [0.76, 3.11, -0.24], [1.07, -0.31, 1.06]]}, {"site": "O1", "mean": -2.19, "tensor": [[-1.81, 0.24, 0.1], [0.1, -2.65, -0.52], [-0.05, -0.6, -2.09]]}, {"site": "O2", "mean": -2.17, "tensor": [[-2.85, 0.01, 0.31], [0.01, -2.12, 0.01], [0.27, -0.2, -1.53]]}, {"site": "O3", "mean": -2.13, "tensor": [[-2.22, 0.46, -0.52], [0.13, -2.91, -0.03], [-0.37, 0.06, -1.27]]}]}, "ground_state": {"method": "r²SCAN", "program": "dft", "energy_above_hull_meV_per_atom": 1, "magnetic_order": "none"}, "run_times": {"this_property": ["HSE06 single point (33 atoms, 9 k-points): 15 s on 16 vCPUs (Intel Xeon).", "HSE06 DFPT permittivity and Born charges with their ground state (33 atoms, 9 k-points, further k-points of its own for the field's response): 2.2 min on 32 vCPUs (Intel Xeon).", "Together these used 75 vCPU-minutes."]}}